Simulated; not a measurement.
{"material": "amorphous Al₀.₇Zr₀.₃O₁.₄₁N₀.₁₆ on GaN", "family": "amorphous insulators on GaN and silicon carbide", "design": {"channel": "GaN", "host": "Al", "guest": "Zr", "share": 0.3, "nitrogen": 0.1}, "what": "one cell of amorphous Al₀.₇Zr₀.₃O₁.₄₁N₀.₁₆", "formula": "Al31Zr13N7O62", "method": "Quenched from the melt with the learned potential PET-MAD, which also gave the vibrations, and relaxed with its cell in r²SCAN (our DFT code). The gap with vibrations is from one snapshot, so its difference from the gap at rest is noisy. A gap is at Γ. It passes over one filled level for every 20 anions, and up to as many empty ones that are spread over fewer than ten atoms. The optical permittivity is from r²SCAN in VASP.", "check_against_measurements": {"summary": "Barriers for holes were compared with 18 photoemission values from three groups, mostly of simple oxides on GaN. A change of insulator within one group's values was 0.63 eV off, against 1.03 eV for predicting no change, but among the metal oxides alone it was hardly better than predicting no change. Barriers for electrons failed the same check (1.6 eV off, no better than no change), and oxynitrides, the interface's own dipole and the other properties are unchecked.", "properties": {"barrier for holes": {"bar": "missed, with an error in a change of 0.63 eV, where 0.5 was allowed and predicting no change gives 1.03", "least_change_taken_as_resolved": "0.65 eV"}}, "failed": {"barrier for electrons": "an error in a change of 1.63 eV, against a bar of 0.50 and 1.60 for predicting no change"}}, "known_limit": "Against 12 measured cases on GaN and SiC, ten of this method's conduction edges were within about 0.8 eV, as often high as low. MgO's was about 3 eV too low, and that of an oxide of Al and Ti 1.5 eV too high. So a change in the barrier for electrons between insulators was no better than predicting none.", "caveats": ["By our own rule, a cell is partly crystallised if its cations' strongest Bragg peak is over half a perfect crystal's. Glassy ones have 0.15 to 0.4 of it, and some lie between.", "The hybrid's gaps of these glasses can miss those of real films by about 2 eV either way. Silica's is 9.9 eV against a measured 8.9 (Afanas'ev and Stesmans, 2000), and MgO's barriers on GaN are 2.3 eV for holes and 0.1 for electrons, against a measured 1.2 and 2.8 (Supardan and colleagues, 2019)."], "quench_ps": 14.7, "partly_crystallised": false, "density_g_cm3": 3.561, "optical_permittivity_zz": 3.252, "gap_ev": {"r2scan": 4.202, "hse06": 5.186, "dielectric_dependent_pbe0": 6.444, "dielectric_dependent_pbe0_with_vibrations": 6.111}, "cations": {"Al": {"anions_around": 4.387, "median_bond_angstrom": 1.804}, "Zr": {"anions_around": 5.385, "median_bond_angstrom": 2.113}}, "largest_force_left_ev_angstrom": 0.037, "structure_from_learned_potential": {"lattice_angstrom": [[11.318, 0.0, 0.0], [0.0, 11.318, 0.0], [0.0, 0.0, 11.318]], "sites_fractional": [["O", 0.2579, 0.6715, 0.4943], ["O", 0.5946, 0.0098, 0.0515], ["Zr", 0.0301, 0.3385, 0.1341], ["Al", 0.4978, 0.7482, 0.1848], ["Al", 0.8013, 0.4721, 0.6417], ["O", 0.0676, 0.9692, 0.6626], ["N", 0.7546, 0.4147, 0.4949], ["Al", 0.1719, 0.0273, 0.0377], ["Al", 0.4492, 0.0193, 0.1001], ["O", 0.3156, 0.4774, 0.268], ["Al", 0.7686, 0.7094, 0.7663], ["O", 0.673, 0.6313, 0.8708], ["O", 0.1103, 0.4865, 0.1177], ["Al", 0.9713, 0.1552, 0.9611], ["Al", 0.475, 0.8358, 0.7101], ["Al", 0.5085, 0.1989, 0.5502], ["Zr", 0.2636, 0.7863, 0.8728], ["O", 0.413, 0.8729, 0.1494], ["Al", 0.6162, 0.4355, 0.4149], ["O", 0.6751, 0.7197, 0.4339], ["O", 0.7861, 0.8946, 0.9996], ["O", 0.6486, 0.8029, 0.6992], ["Zr", 0.2855, 0.4709, 0.8463], ["Al", 0.3834, 0.0443, 0.3771], ["O", 0.3284, 0.8983, 0.3721], ["O", 0.883, 0.8141, 0.7647], ["O", 0.4815, 0.4543, 0.8431], ["Al", 0.7131, 0.6599, 0.3022], ["O", 0.9929, 0.8448, 0.4204], ["O", 0.0903, 0.4926, 0.4049], ["O", 0.4417, 0.724, 0.8218], ["O", 0.7368, 0.4354, 0.0297], ["Zr", 0.9976, 0.7458, 0.2483], ["O", 0.9182, 0.3124, 0.0008], ["O", 0.4519, 0.7028, 0.3286], ["Zr", 0.5845, 0.2945, 0.7854], ["Al", 0.03, 0.6072, 0.781], ["N", 0.6543, 0.1865, 0.637], ["O", 0.0915, 0.1757, 0.0716], ["O", 0.5835, 0.2803, 0.4181], ["O", 0.2553, 0.3652, 0.4956], ["O", 0.8803, 0.3852, 0.2405], ["Al", 0.2666, 0.8684, 0.223], ["Zr", 0.2495, 0.5951, 0.1345], ["O", 0.232, 0.8773, 0.0105], ["O", 0.6864, 0.2675, 0.1723], ["N", 0.119, 0.4696, 0.7625], ["O", 0.4505, 0.0929, 0.2389], ["Zr", 0.6233, 0.1405, 0.2913], ["Al", 0.1394, 0.1243, 0.2914], ["O", 0.3284, 0.0876, 0.0267], ["O", 0.6652, 0.2128, 0.9214], ["Zr", 0.8702, 0.9866, 0.3728], ["O", 0.252, 0.1295, 0.4041], ["O", 0.1189, 0.2152, 0.6342], ["O", 0.0951, 0.7392, 0.841], ["O", 0.5179, 0.0746, 0.4481], ["Al", 0.4585, 0.5483, 0.2891], ["Al", 0.3206, 0.1929, 0.914], ["O", 0.4735, 0.7817, 0.5633], ["Al", 0.0916, 0.0892, 0.7602], ["N", 0.0457, 0.0088, 0.9227], ["O", 0.9995, 0.0902, 0.338], ["Al", 0.7694, 0.5088, 0.8982], ["O", 0.7723, 0.1481, 0.4087], ["O", 0.3644, 0.1439, 0.6006], ["O", 0.1385, 0.2842, 0.2761], ["O", 0.1882, 0.0038, 0.1994], ["O", 0.4777, 0.4991, 0.4438], ["O", 0.8326, 0.1196, 0.0335], ["O", 0.9849, 0.7503, 0.0716], ["Al", 0.5338, 0.5981, 0.8089], ["Al", 0.3725, 0.7644, 0.4477], ["Al", 0.3758, 0.0587, 0.7344], ["Al", 0.4474, 0.4831, 0.5944], ["O", 0.5555, 0.5797, 0.6525], ["O", 0.5181, 0.9879, 0.7088], ["Al", 0.2102, 0.4, 0.3516], ["Zr", 0.976, 0.8421, 0.6011], ["O", 0.8761, 0.8761, 0.2272], ["Al", 0.7274, 0.254, 0.5096], ["O", 0.7626, 0.0256, 0.8116], ["Al", 0.6256, 0.7014, 0.5737], ["O", 0.7356, 0.4144, 0.7747], ["O", 0.0399, 0.6624, 0.6282], ["O", 0.2739, 0.3323, 0.9459], ["Al", 0.7386, 0.8886, 0.1479], ["Zr", 0.9559, 0.8514, 0.9333], ["O", 0.3273, 0.9013, 0.7476], ["Al", 0.7274, 0.4204, 0.184], ["O", 0.9449, 0.4116, 0.6154], ["N", 0.8739, 0.6218, 0.309], ["Zr", 0.9114, 0.4751, 0.3942], ["O", 0.704, 0.9899, 0.2656], ["O", 0.4371, 0.6134, 0.1343], ["O", 0.6545, 0.7585, 0.1852], ["O", 0.7776, 0.6269, 0.633], ["Al", 0.0401, 0.3304, 0.713], ["O", 0.8275, 0.9458, 0.5513], ["O", 0.9983, 0.2112, 0.8119], ["O", 0.4866, 0.3389, 0.6261], ["Al", 0.2392, 0.2152, 0.5397], ["Al", 0.7655, 0.2655, 0.0268], ["Al", 0.7171, 0.043, 0.9577], ["O", 0.2401, 0.11, 0.8085], ["O", 0.3217, 0.5254, 0.6711], ["O", 0.4475, 0.1806, 0.826], ["Zr", 0.6934, 0.0024, 0.665], ["O", 0.2694, 0.6131, 0.9506], ["N", 0.6313, 0.5125, 0.2727], ["N", 0.186, 0.7309, 0.2254], ["O", 0.8891, 0.5921, 0.8444], ["Zr", 0.1693, 0.548, 0.5702]]}, "structure_after_r2scan": {"lattice_angstrom": [[11.279, 0.083, 0.233], [0.083, 11.236, 0.174], [0.233, 0.174, 11.459]], "sites_fractional": [["O", 0.2606, 0.6685, 0.4947], ["O", 0.598, 0.0102, 0.0615], ["Zr", 0.0372, 0.3375, 0.1283], ["Al", 0.5008, 0.7525, 0.1845], ["Al", 0.8029, 0.4712, 0.6367], ["O", 0.0678, 0.9694, 0.667], ["N", 0.7581, 0.4159, 0.4926], ["Al", 0.1729, 0.0205, 0.041], ["Al", 0.4493, 0.0238, 0.1073], ["O", 0.32, 0.4778, 0.2667], ["Al", 0.7686, 0.7082, 0.7627], ["O", 0.6659, 0.6287, 0.8647], ["O", 0.1173, 0.4883, 0.1263], ["Al", 0.9726, 0.1524, 0.9669], ["Al", 0.4731, 0.8367, 0.7038], ["Al", 0.5087, 0.2003, 0.552], ["Zr", 0.2597, 0.7864, 0.8674], ["O", 0.4113, 0.8771, 0.1565], ["Al", 0.6195, 0.4395, 0.415], ["O", 0.6767, 0.7164, 0.432], ["O", 0.7874, 0.8955, 0.0022], ["O", 0.6477, 0.8021, 0.6944], ["Zr", 0.279, 0.4694, 0.8447], ["Al", 0.3835, 0.0448, 0.382], ["O", 0.3288, 0.8982, 0.3805], ["O", 0.88, 0.8157, 0.7611], ["O", 0.4767, 0.4503, 0.8405], ["Al", 0.714, 0.6619, 0.2998], ["O", 0.993, 0.8443, 0.4185], ["O", 0.0905, 0.4967, 0.4027], ["O", 0.4378, 0.7224, 0.8145], ["O", 0.7351, 0.4358, 0.0274], ["Zr", 0.9992, 0.7494, 0.2454], ["O", 0.9205, 0.3116, 0.0054], ["O", 0.4535, 0.7037, 0.3277], ["Zr", 0.5848, 0.2918, 0.7834], ["Al", 0.0273, 0.6079, 0.7794], ["N", 0.6551, 0.1845, 0.6358], ["O", 0.0916, 0.1685, 0.0723], ["O", 0.587, 0.284, 0.4206], ["O", 0.25, 0.3633, 0.4899], ["O", 0.8834, 0.3867, 0.2349], ["Al", 0.2685, 0.8671, 0.2384], ["Zr", 0.2554, 0.5996, 0.1323], ["O", 0.2387, 0.8749, 0.004], ["O", 0.6879, 0.2692, 0.1739], ["N", 0.1137, 0.4667, 0.7645], ["O", 0.4494, 0.0965, 0.2431], ["Zr", 0.6219, 0.1434, 0.2955], ["Al", 0.1411, 0.1236, 0.294], ["O", 0.3299, 0.0871, 0.0304], ["O", 0.6632, 0.2164, 0.925], ["Zr", 0.8697, 0.9872, 0.3717], ["O", 0.248, 0.1267, 0.4078], ["O", 0.1177, 0.2128, 0.6394], ["O", 0.0928, 0.7353, 0.8392], ["O", 0.5149, 0.0786, 0.4494], ["Al", 0.4597, 0.5493, 0.2888], ["Al", 0.3184, 0.1899, 0.9148], ["O", 0.4763, 0.7816, 0.5612], ["Al", 0.0916, 0.0865, 0.7648], ["N", 0.0465, 0.0034, 0.9277], ["O", 0.9982, 0.0946, 0.339], ["Al", 0.7638, 0.5064, 0.8931], ["O", 0.771, 0.1481, 0.4059], ["O", 0.3618, 0.1477, 0.6021], ["O", 0.1408, 0.2844, 0.2726], ["O", 0.1885, 0.0005, 0.2037], ["O", 0.4776, 0.5006, 0.4445], ["O", 0.8292, 0.1185, 0.0331], ["O", 0.9885, 0.7498, 0.0707], ["Al", 0.53, 0.5948, 0.8052], ["Al", 0.3777, 0.7615, 0.451], ["Al", 0.3737, 0.0596, 0.7343], ["Al", 0.4485, 0.4844, 0.5949], ["O", 0.5558, 0.5776, 0.6507], ["O", 0.5172, 0.9882, 0.7067], ["Al", 0.2081, 0.4008, 0.3466], ["Zr", 0.9804, 0.8454, 0.5999], ["O", 0.8797, 0.8842, 0.2239], ["Al", 0.7294, 0.2533, 0.5066], ["O", 0.7571, 0.0258, 0.8136], ["Al", 0.6307, 0.7006, 0.5731], ["O", 0.7352, 0.4132, 0.7722], ["O", 0.0406, 0.6637, 0.6286], ["O", 0.2637, 0.3287, 0.9452], ["Al", 0.739, 0.8975, 0.1508], ["Zr", 0.9535, 0.8486, 0.9315], ["O", 0.3237, 0.9029, 0.7391], ["Al", 0.7315, 0.4217, 0.1814], ["O", 0.9476, 0.4101, 0.6159], ["N", 0.875, 0.6229, 0.3041], ["Zr", 0.9142, 0.4735, 0.385], ["O", 0.7021, 0.9908, 0.2725], ["O", 0.4421, 0.6199, 0.1343], ["O", 0.657, 0.7641, 0.1866], ["O", 0.7788, 0.6272, 0.6312], ["Al", 0.0367, 0.3284, 0.7167], ["O", 0.83, 0.9476, 0.5513], ["O", 0.9949, 0.2082, 0.8172], ["O", 0.4879, 0.3389, 0.628], ["Al", 0.2359, 0.2136, 0.5391], ["Al", 0.7638, 0.2666, 0.0266], ["Al", 0.7161, 0.0458, 0.959], ["O", 0.2389, 0.1087, 0.8142], ["O", 0.3171, 0.5197, 0.6686], ["O", 0.447, 0.1776, 0.8241], ["Zr", 0.6963, 0.9996, 0.669], ["O", 0.2689, 0.6102, 0.948], ["N", 0.6347, 0.5151, 0.2712], ["N", 0.1879, 0.7311, 0.2279], ["O", 0.8835, 0.594, 0.8421], ["Zr", 0.1672, 0.5429, 0.5675]]}, "run_times": ["r²SCAN and HSE06 on the channel's crystal in our DFT code (4 atoms): 11 s on 16 vCPUs (Intel Xeon).", "melt, quench and vibrations of the glass with PET-MAD, 6 runs (113 atoms): 2,261 to 6,283 s each on 4 vCPUs (AMD EPYC).", "r²SCAN relaxation of the glass in our DFT code, 6 runs (113 atoms): 131 to 214 s each on 16 vCPUs (AMD EPYC, Intel Xeon).", "levels of the glass in our DFT code, once with HSE06 and twice with dielectric-dependent PBE0, 6 runs (113 atoms): 205 to 274 s each on 16 vCPUs (Intel Xeon).", "melt and quench of the insulator on the channel with PET-MAD, 10 runs (295 atoms): 807 to 1,757 s each on 16 vCPUs (AMD EPYC, Intel Xeon).", "r²SCAN relaxation of the stack in our DFT code, 10 runs (385 atoms): 275 to 1,203 s each on 16 vCPUs (AMD EPYC, Intel Xeon)."]}